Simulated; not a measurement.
{"title": "Diffusion of Ru through Ni₂Si, by Ni vacancies", "series": ["Guests in Ni₂Si, on the Ni site", "Ru in silicides, on a metal's site"], "method": "Plane-wave PAW DFT in our DFT code, in a neutral periodic cell of the ideal crystal, of fixed size, at 0 K, with no zero-point energy or spin–orbit coupling. The learned potential PET-OMat-S 1.0 proposed starting structures, and gives none of the values. r²SCAN relaxed them with quicker settings: a 2×2×2 k-mesh, a smearing of 0.2 eV, coarser grids, larger cores for a host's late metals, and plane waves that fade out around 390 eV. r²SCAN's energies are single points at those structures, on a 7×7×6 mesh (interpolated from a coarser one) with that cutoff at 510 eV and a search for lower electronic and magnetic states, and are extrapolated from a smearing of 0.1 eV to none. PBEsol, RPBE and optB86b-vdW gave single points on the coarse mesh, with spin only where r²SCAN has moments and with those structures stretched to each one's own lattice, and take r²SCAN's correction for the mesh.", "search": "The potential found 44 forms and tried 99 paths between them. r²SCAN then made 38 relaxations, screened the saddles that could matter by single points, and made 14 climbing-image elastic bands, from bent starts. No saddle's vibrations were calculated. The search allows one vacancy, within 4.6 Å of the guest, and at most one host atom on a wrong site, so it leaves out clusters of vacancies. This is diffusion through the perfect lattice, while in a real film grain boundaries are often much faster.", "definitions": "The migration barrier is the highest saddle of the lowest path found on which the guest can travel without end, over the defect's lowest form. The pair has to travel as a whole, so the vacancy must also get round the guest, or leave it and come back. A binding energy is positive where the two attract. The activation energies are the highest saddle over the lone guest on its site, with and without the cost of making the vacancy, and hold at low temperature while few guests are paired. But where a vacancy costs less than the binding energy, most guests on these sites are paired in equilibrium, so the one with equilibrium vacancies counts from the pair, and equals the migration barrier. Clusters aren't allowed for. A guest that prefers another sort of site has to pay that difference too. A removed host atom goes to a reservoir at either of two limits. Each is where the host meets that pure element (face-centred cubic Ni; diamond-cubic Si) or, if that comes first, where the other element's vacancies cost nothing. Each method has its own limits, which are named as in r²SCAN. These are outer bounds, which ignore antisites, the host's other compounds and any that the guest would form. A relaxation volume is by how much the defect would swell the crystal at a fixed shape (which the bulk modulus also assumes), and directions are on the conventional cell's three axes.", "known_errors": "Against measurements, the main method's activation energies with equilibrium vacancies, taken at a pure element's chemical potential or midway between the two and not at these records' narrower limits, were 51% off on average (2.25 eV, and at worst 101% too high, for Mo in MoSi₂) for 10 cases in TiC, ZrC, NbC, NiAl, MoSi₂, TiSi₂, CoSi₂ and TiN, and 9 were too high. That misses our mark for the values. The other functionals erred alike. The cell's size and the search's limits explain a part. The rest, which wasn't tested, is probably that real samples are off stoichiometry, and diffuse by clusters of defects or along boundaries. So diffusion in a real film may be many decades faster. The barrier wasn't checked apart from the other terms. In tests, a final mesh 1.6 times as dense moved 9 barriers by 0.01 eV on average (0.4% of their size, and 0.03 eV at most), and 21 vacancies' formation energies by 0.03 eV on average (1.4% of their size, and 0.13 eV at most). Cells of twice the size moved 14 barriers by 0.09 eV on average (3.0% of their size, and 0.39 eV at most), and 12 vacancies' formation energies by 0.07 eV on average (2.3% of their size, and 0.29 eV at most). VASP in our DFT code's place moved 7 barriers by 0.01 eV on average (0.3% of their size, and 0.02 eV at most), and 4 vacancies' formation energies by 0.01 eV on average (0.3% of their size, and 0.02 eV at most). The search can miss a lower path or form. Of 53 routes that a test searched again, twice as hard and with other potentials, 4 ended with a saddle or a resting form over 0.1 eV lower, and 2 with one that much higher, by up to 23% of the barrier. Binding energies are less sure in proportion. The denser mesh moved 7 of them by 0.03 eV on average (9% of their size, and 0.06 eV at most), and the larger cells moved 10 by 0.04 eV (10%, and 0.14 eV at most).", "host": {"name": "Ni₂Si", "structure": "Co₂Si type", "space_group": "Pnma (62)", "r²SCAN lattice constants, Å": [4.93, 3.698, 7.01], "r²SCAN bulk modulus, GPa": 219, "supercell": "96 sites, at least 10.19 Å from their images", "formation energy, eV per atom": {"r²SCAN": -0.53, "PBEsol": -0.62, "RPBE": -0.51, "optB86b-vdW": -0.54}, "r²SCAN mean Bader charges, e": {"Ni": -0.28, "Si": 0.56}, "r²SCAN chemical potentials, in eV from the pure elements'": {"Ni-rich": {"Ni": 0.0, "Si": -1.58}, "Si-rich": {"Ni": -0.79, "Si": 0.0}}}, "values": {"migration barrier, eV": {"r²SCAN": 1.48, "PBEsol": 1.51, "RPBE": 1.33, "optB86b-vdW": 1.44}, "vacancy's formation energy, eV": {"against pure Ni": {"r²SCAN": 1.15, "PBEsol": 1.26, "RPBE": 1.13, "optB86b-vdW": 1.16}, "Ni-rich": {"r²SCAN": 1.15, "PBEsol": 1.26, "RPBE": 1.13, "optB86b-vdW": 1.16}, "Si-rich": {"r²SCAN": 0.36, "PBEsol": 0.32, "RPBE": 0.36, "optB86b-vdW": 0.36}}, "activation energy with equilibrium vacancies, eV": {"Ni-rich": {"r²SCAN": 2.51, "PBEsol": 2.64, "RPBE": 2.37, "optB86b-vdW": 2.5}, "Si-rich": {"r²SCAN": 1.72, "PBEsol": 1.7, "RPBE": 1.59, "optB86b-vdW": 1.69}}, "binding energy of the lowest pair, eV": {"r²SCAN": 0.13, "PBEsol": 0.13, "RPBE": 0.1, "optB86b-vdW": 0.11}, "activation energy at a fixed concentration of vacancies, eV": {"r²SCAN": 1.35, "PBEsol": 1.38, "RPBE": 1.23, "optB86b-vdW": 1.33}, "the path's highest hop that moves the guest": {"in which": "the guest moves 2.43 Å", "its top over the lowest pair, eV": {"r²SCAN": 1.48, "PBEsol": 1.51, "RPBE": 1.33, "optB86b-vdW": 1.44}}, "directions": "That barrier is for travel along [0 1 0] or any equivalent. A vacancy that goes further than 4.6 Å from the guest wasn't tried, and might open more directions at that barrier.", "migration barrier within the (1 0 0) plane or any equivalent (an upper bound), eV": {"r²SCAN": 2.34, "PBEsol": 2.24, "RPBE": 2.1, "optB86b-vdW": 2.21}, "migration barrier in all three dimensions (an upper bound), eV": {"r²SCAN": 2.67, "PBEsol": 2.73, "RPBE": 2.39, "optB86b-vdW": 2.54}, "agreement": "r²SCAN, PBEsol, RPBE and optB86b-vdW put the migration barrier from 1.33 to 1.51 eV, a spread of 12% of r²SCAN's value."}, "rates": {"about": "Each is log₁₀ of a rate in s⁻¹, as ν exp(−E/kT) with that functional's energy. ν is 3.2 THz, the frequency in a sine-shaped well of the limiting hop's r²SCAN height, length and mass. That leaves out the entropy and the number of equivalent hops, which can add two or more decades, and an error of 0.1 eV is 0.75 decades at 400 °C.", "one pair's passages over the highest saddle": {"100 °C": {"r²SCAN": -7.5, "PBEsol": -7.8, "RPBE": -5.5, "optB86b-vdW": -7.0}, "400 °C": {"r²SCAN": 1.4, "PBEsol": 1.2, "RPBE": 2.5, "optB86b-vdW": 1.7}, "800 °C": {"r²SCAN": 5.6, "PBEsol": 5.4, "RPBE": 6.2, "optB86b-vdW": 5.7}}}, "the lowest form, in r²SCAN": {"form": "The guest is on a site of Ni, 0.06 Å from its centre. Empty site: Ni (2.5 Å from the guest).", "guest's nearest atoms' distances, Å": {"Si": [2.4, 2.4, 2.43, 2.47, 2.47], "Ni": [2.58, 2.61, 2.61, 2.61, 2.71, 2.71, 2.74]}, "guest's Bader charge, e": -0.61, "guest's Bader volume, Å³": 15.2, "guest's moment, μB": 0.0, "relaxation volume, Å³": -0.7, "atoms around the guest (x y z from it, Å)": "Si -1.36 1.86 -0.68; Si -1.36 -1.86 -0.68; Si 0.84 0.00 -2.28; Si 1.17 1.76 1.28; Si 1.17 -1.76 1.28; Ni 2.52 0.00 0.55; Ni -2.53 0.00 0.62; Ni 1.46 1.88 -1.06; Ni 1.46 -1.88 -1.06; Ni -1.11 1.89 1.59; Ni -1.11 -1.89 1.59; Ni -1.95 0.00 -1.92; Si -1.45 0.00 2.78; Ni -0.46 1.83 -2.90; Ni -0.46 -1.83 -2.90"}, "the highest saddle, in r²SCAN": {"on a hop in which": "the guest moves 2.43 Å", "guest's nearest atoms' distances, Å": {"Si": [2.27, 2.29, 2.31, 2.6], "Ni": [2.57, 2.75, 2.79, 2.84, 2.88, 2.91]}, "guest's Bader charge, e": -0.84, "guest's Bader volume, Å³": 17.0, "guest's moment, μB": 0.0, "relaxation volume, Å³": 1.3, "atoms around the guest (x y z from it, Å)": "Si -0.16 1.12 -1.97; Si 2.11 -0.89 -0.10; Si -0.75 -0.90 1.99; Ni -1.87 1.19 1.30; Si -2.47 -0.82 -0.07; Ni 1.13 -0.82 -2.37; Ni 0.67 -2.66 0.55; Ni 1.65 -0.84 2.15; Ni -2.35 1.06 -1.29; Ni -0.67 2.80 -0.47; Si -0.16 -2.52 -1.58; Ni 2.49 1.02 -1.33; Ni 0.07 1.01 2.97; Ni -1.34 -0.83 -2.83; Si 1.83 2.79 -0.09; Si -0.46 2.89 1.81; Ni 3.09 1.01 1.12"}, "path": {"about": "Energies here are r²SCAN's with the quicker settings, over form A, which is the lowest with the final ones. These hops can be repeated without end, and each round advances the guest by 3.7 Å along [0 1 0] on average.", "forms": {"A": {"energy, eV": 0.0, "form": "The guest is on a site of Ni, 0.06 Å from its centre. Empty site: Ni (2.5 Å from the guest)."}, "B": {"energy, eV": 0.12, "form": "The guest is on a site of Ni, 0.08 Å from its centre. Empty site: Ni (4.4 Å from the guest)."}, "C": {"energy, eV": 0.19, "form": "The guest is on a site of Ni, 0.06 Å from its centre. Empty site: Ni (4.5 Å from the guest)."}, "D": {"energy, eV": 0.14, "form": "The guest is on a site of Ni, 0.1 Å from its centre. Empty site: Ni (2.5 Å from the guest)."}, "E": {"energy, eV": 0.32, "form": "The guest is on a site of Ni, 0.05 Å from its centre. Empty site: Ni (2.5 Å from the guest)."}, "F": {"energy, eV": 0.19, "form": "The guest is on a site of Ni, 0.08 Å from its centre. Empty site: Ni (4.0 Å from the guest)."}, "G": {"energy, eV": 0.32, "form": "The guest is on a site of Ni, 0.04 Å from its centre. Empty site: Ni (4.6 Å from the guest)."}}, "hops": [{"from": "B", "to": "C", "in which": "an atom of Ni moves 2.5 Å", "top, eV": 1.17}, {"from": "C", "to": "B", "in which": "an atom of Ni moves 2.5 Å", "top, eV": 1.17}, {"from": "B", "to": "D", "in which": "an atom of Ni moves 2.33 Å", "top, eV": 1.19}, {"from": "D", "to": "E", "in which": "the guest moves 2.43 Å", "top, eV": 1.41}, {"from": "E", "to": "F", "in which": "an atom of Ni moves 2.25 Å", "top, eV": 1.38}, {"from": "F", "to": "G", "in which": "an atom of Ni moves 2.54 Å", "top, eV": 1.29}, {"from": "G", "to": "F", "in which": "an atom of Ni moves 2.54 Å", "top, eV": 1.29}, {"from": "F", "to": "E", "in which": "an atom of Ni moves 2.25 Å", "top, eV": 1.38}, {"from": "E", "to": "D", "in which": "the guest moves 2.43 Å", "top, eV": 1.41}, {"from": "D", "to": "B", "in which": "an atom of Ni moves 2.33 Å", "top, eV": 1.19}]}, "run_times": ["r²SCAN relaxation of the perfect supercell, in our DFT code (96 atoms): 31 s on 16 vCPUs (AMD EPYC).", "r²SCAN single points at the full cutoff, on the fine mesh with a search for lower electronic states, and on the coarse mesh, in our DFT code, 10 runs (95 to 96 atoms): 29 to 41 s each on one H100.", "single points in PBEsol, RPBE, optB86b-vdW, in our DFT code, 4 runs (95 to 96 atoms): 9 to 48 s each on one H100.", "relaxations of a reference crystal or molecule in each functional, in our DFT code, 8 runs (1 to 12 atoms): 6 to 52 s each on 8 vCPUs (AMD EPYC).", "a search for forms and paths with the learned potential PET-OMat-S 1.0, which only proposes structures (95 atoms): 515 s on 8 vCPUs (AMD EPYC).", "a stretch of the search for the lowest path, which is many r²SCAN relaxations and elastic bands, in our DFT code (95 atoms): 294 s on one H100.", "a search for single sites' forms with the learned potential PET-OMat-S 1.0, which only proposes structures, 2 runs (95 to 96 atoms): 71 to 501 s each on 4 vCPUs (AMD EPYC, Intel Xeon).", "r²SCAN relaxations of one site, in our DFT code, 2 runs (95 to 96 atoms): 171 to 205 s each on 8 vCPUs (AMD EPYC, AMD EPYC 9755)."]}